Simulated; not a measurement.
{"formula": "SrCuScTeSe2", "space_group": "Cmcm", "property": "band gap under pressure", "method": {"name": "r²SCAN+rVV10, from cells of slightly less and more volume with the shape and atoms relaxed, at 0 K", "program": "dft", "known_error": "In our tests of r²SCAN on nine mostly stiff crystals without moments, the gap's dE/d ln V was on average 1.0 eV from the measured one and its dE/dP 7 meV per GPa, though a soft crystal's error per GPa can be many times that."}, "notes": ["The slopes leave out spin–orbit coupling, which can change them.", "The remaining notes are on the crystal's structure and ground state.", "r²SCAN+rVV10 puts Cu's and Ag's filled d levels too high, so such a compound's gap is typically 0.6 to 1.1 eV too narrow, and can close.", "With spin–orbit coupling a gap in r²SCAN+rVV10 is usually too narrow, so it needn't be nearer the real one than the gap without."], "caution": "Some of these results are doubtful; see the notes after them.", "values": {"gap_slope_with_pressure_meV_per_GPa": -2.5, "gap_slope_with_log_volume_eV": 0.12, "least_direct_gap_slope_with_log_volume_eV": -0.37, "hydrostatic_bulk_modulus_GPa": 47.2}, "structure": {"cell": {"a": 4.031, "b": 13.808, "c": 10.634}, "sites": [["Sr", "4c", 0, 0.2247, 0.25], ["Cu", "4c", 0, 0.5288, 0.25], ["Sc", "4a", 0, 0, 0], ["Te", "4c", 0, 0.9123, 0.25], ["Se", "8f", 0, 0.3724, 0.5618]], "relaxed_in": "r²SCAN+rVV10", "starting_structure": "a calculated one from the Open Quantum Materials Database"}, "ground_state": {"method": "r²SCAN+rVV10", "program": "dft", "energy_above_hull_meV_per_atom": 51, "band_gap_eV": 0.64, "band_gap_with_spin_orbit_eV": 0.53, "magnetic_order": "none"}, "notes_on_the_results": {"notes": ["With 2% less and more volume (steps of 0.02 in ln V), and the shape and atoms relaxed, the pressure changes by +0.99 and −0.90 GPa, which is a bulk modulus of 47.2 GPa. Each 1% of volume changes a by 0.21%, b by 0.44% and c by 0.35%.", "The r²SCAN+rVV10 gap changes by −4 meV when squeezed and by +1 meV when stretched, so dE/d ln V is 0.12 eV and dE/dP is −2.5 meV per GPa. The two sides differ, so that slope is rough.", "The least direct gap changes by +6 meV when squeezed and by −8 meV when stretched, so its dE/d ln V is −0.37 eV and its dE/dP is 7.8 meV per GPa.", "In this method a strain lowers the structure's energy, so it is mechanically unstable, and these results are for it with its symmetry kept.", "A slope of under 1 eV in the volume is within the method's error, so even its sign is unsure."]}, "run_times": {"this_property": ["r²SCAN+rVV10 relaxation in a fixed cell, 6 runs (12 atoms, 144 k-points): from 13 s (2 steps) to 29 s (5 steps) on 16 vCPUs, summing to 1.9 min.", "r²SCAN+rVV10 single point with band energies, 3 runs (12 atoms, 96 k-points, bands at 31 k-points): 9 to 11 s each on 16 vCPUs (Intel Xeon), summing to 31 s.", "Together these used 38 vCPU-minutes."]}}